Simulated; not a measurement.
{"material": "AlN with Mg on 8.33% of the cation sites and V on 4.17% of the cation sites, stress-free", "wanted": "its permittivity, stiffness and piezoelectric constants", "series": ["AlN with 4 Mg on cation sites and 2 X on cation sites, in a cell of 48 formula units, stress-free: the element X changes", "AlN with 2n Mg on cation sites and n V on cation sites, in a cell of 48 formula units, stress-free: the number n changes", "AlN with 4 X on cation sites and 2 V on cation sites, in a cell of 48 formula units, stress-free: the element X changes"], "method": "Plane-wave PAW DFT in our DFT code, at 0 K, in a neutral periodic cell of 48 formula units, Al42Mg4V2N48, with a smooth cutoff centred at 570 eV (510 in HSE06). Structures were searched with the learned potential PET-MAD, and relaxed on the forces of r²SCAN+rVV10. The cations are in one fixed quasi-random arrangement. The cell's a and c are relaxed, and it keeps its hexagonal shape. Values in r²SCAN, PBEsol, LDA and HSE06 are each relaxed again in that functional, on its own lattice. Gaps are between the last filled and the first empty level on four k-points that include Γ, after a search for lower electronic states. Optical permittivities and Born charges are by perturbation theory, on k-points that our DFT code refines. The ions' harmonic response, the stiffness and the Berry phases are by finite differences on the k-point (¼, ¼, ¼), and in HSE06 on those four points.", "definitions": "Permittivities are relative and at fixed strain, stiffnesses are at fixed field, and piezoelectric constants are the proper ones. All are those of one domain, with no part from moving walls, hopping defects or a change of phase. Axis 3 is c, from a cation to the anion that it bonds along c, and the tensors are averaged about it. d33f = e33/C33 and e31f = e31 − e33·C13/C33 are a clamped film's, kt² = e33²/(e33² + ε₀·ε33·C33), and the sound speed is the longitudinal one at open circuit. The effective polar frequency is that at which one vibration with all the Born charges' strength would give the ions' part of the permittivity. The shifts are means along axis 3, for a field or a strain along it, and linearity is tested only there. Coordinations are Hoppe's effective ones.", "known_errors": ["Mean errors of r²SCAN+rVV10 against measurements at room temperature, with marks that were set beforehand: undoped wurtzites' stiffness, 5% on 15 values (mark 10%); undoped wurtzites' piezoelectric constants, 17% on 6 values (mark 20%); undoped wurtzites' static permittivity, 8% on 5 values (mark 15%); AlScN's stiffness, 5% on 14 values (mark 10%) and 8% on 6 changes with doping (mark 50%); AlScN's piezoelectric constants e, 10% on 11 values (mark 20%) and 22% on 2 changes with doping (mark 50%); AlScN's piezoelectric constants d, 13% on 7 values (mark 30%); d33 in wurtzite alloys other than AlScN, 57% on 4 values (mark 30%), which misses; their gain in d33, 37% on 6 changes with doping (mark 50%); AlN alloys' coupling, 36% on 7 values (mark 30%) and 65% on 2 changes with doping (mark 50%), which misses; AlN alloys' sound speed, 6% on 5 values (mark 7%) and 20% on 3 changes with doping (mark 50%); AlN alloys' static permittivity, 19% on 8 values (mark 20%); wurtzites' optical permittivity, 12% on 11 values (mark 10%) and 37% on 5 changes with doping (mark 50%), which misses.", "For AlN and its alloys alone, the sizes were off by these amounts: static permittivity −35 to +15% (9 values); constants e −13 to +24% (14 values); constants d −22 to +28% (9 values); coupling −4 to +94% (7 values); stiffness −16 to +14% (19 values); optical permittivity −6 to −3% (3 values).", "Most alloys' measured values are films' or resonators', and laboratories differ by up to about half, so that error may not all be the method's. Strained films, GaN's piezoelectric constants and hosts other than AlN, GaN and ZnO weren't checked against measurements.", "Against denser k-meshes, in three alloys, the semilocal permittivities, stiffnesses and e33 moved by 0.2% at most, and the shears' e by under 2%.", "In 8 polar cells VASP, along our DFT code's patterns of shifts, differed on average by 12.6% in the ions' part of ε33, 1.2% in e33 and 0.3% in C33.", "In 12 nitride alloys, the standard deviation between two or three quasi-random arrangements was 0 to 8% in e33, 1 to 12% in d33f and 0 to 5% in ε33."], "phases": {"wurtzite": {"static_permittivity_33": {"r²SCAN+rVV10": 10.09, "r²SCAN": 10.12, "PBEsol": 10.89, "LDA": 10.6, "HSE06": 10.04}, "static_permittivity_11": {"r²SCAN+rVV10": 8.44, "r²SCAN": 8.47, "PBEsol": 9.04, "LDA": 8.82, "HSE06": 8.38}, "optical_permittivity_33": {"r²SCAN+rVV10": 4.75, "r²SCAN": 4.73, "PBEsol": 5.21, "LDA": 5.12, "HSE06": 4.56}, "optical_permittivity_11": {"r²SCAN+rVV10": 4.52, "r²SCAN": 4.5, "PBEsol": 4.92, "LDA": 4.84, "HSE06": 4.37}, "e33_C_per_m2": {"r²SCAN+rVV10": 1.56, "r²SCAN": 1.51, "PBEsol": 1.64, "LDA": 1.71, "HSE06": 1.55}, "e31_C_per_m2": {"r²SCAN+rVV10": -0.57, "r²SCAN": -0.55, "PBEsol": -0.61, "LDA": -0.64, "HSE06": -0.57}, "e15_C_per_m2": {"r²SCAN+rVV10": -0.28, "r²SCAN": -0.27, "PBEsol": -0.31, "LDA": -0.33, "HSE06": -0.28}, "d33_pm_per_V": {"r²SCAN+rVV10": 6.2, "r²SCAN": 6.0, "PBEsol": 7.4, "LDA": 7.4, "HSE06": 6.2}, "d31_pm_per_V": {"r²SCAN+rVV10": -2.5, "r²SCAN": -2.4, "PBEsol": -3.0, "LDA": -3.0, "HSE06": -2.5}, "d15_pm_per_V": {"r²SCAN+rVV10": -2.5, "r²SCAN": -2.3, "PBEsol": -3.0, "LDA": -3.1, "HSE06": -2.5}, "d33f_pm_per_V": {"r²SCAN+rVV10": 4.61, "r²SCAN": 4.46, "PBEsol": 5.3, "LDA": 5.3, "HSE06": 4.6}, "e31f_C_per_m2": {"r²SCAN+rVV10": -1.09, "r²SCAN": -1.03, "PBEsol": -1.2, "LDA": -1.26, "HSE06": -1.08}, "thickness_coupling_kt2_percent": {"r²SCAN+rVV10": 7.4, "r²SCAN": 7.0, "PBEsol": 8.3, "LDA": 8.8, "HSE06": 7.4}, "C33_GPa": {"r²SCAN+rVV10": 338, "r²SCAN": 338, "PBEsol": 310, "LDA": 323, "HSE06": 337}, "C11_GPa": {"r²SCAN+rVV10": 375, "r²SCAN": 374, "PBEsol": 348, "LDA": 365, "HSE06": 375}, "C12_GPa": {"r²SCAN+rVV10": 136, "r²SCAN": 134, "PBEsol": 132, "LDA": 140, "HSE06": 136}, "C13_GPa": {"r²SCAN+rVV10": 111, "r²SCAN": 108, "PBEsol": 110, "LDA": 116, "HSE06": 112}, "C44_GPa": {"r²SCAN+rVV10": 113, "r²SCAN": 113, "PBEsol": 102, "LDA": 107, "HSE06": 113}, "sound_speed_along_c_km_per_s": {"r²SCAN+rVV10": 10.55, "r²SCAN": 10.54, "PBEsol": 10.18, "LDA": 10.31, "HSE06": 10.53}, "gap_eV": {"r²SCAN+rVV10": 1.85, "r²SCAN": 1.85, "PBEsol": 1.58, "LDA": 1.57, "HSE06": 2.98}, "lattice_constants_A": {"r²SCAN+rVV10": [3.129, 4.989], "r²SCAN": [3.133, 4.996], "PBEsol": [3.138, 4.997], "LDA": [3.113, 4.956], "HSE06": [3.129, 4.985]}, "what_explains_them_in_r²SCAN+rVV10": {"c_over_a": 1.594, "mean_u": 0.3828, "least_and_most_buckling_of_a_column_A": [0.49, 0.63], "volume_per_cation_site_A3": 21.15, "density_g_per_cm3": 3.279, "by_element": {"Al": {"coordination": 4.0, "bond_A": 1.889, "bader_charge_e": 2.5, "born_charge_11_33_e": [2.58, 2.73], "shift_against_N_pm_per_MV_per_cm": 0.22, "shift_against_N_pm_per_percent_of_strain": 0.93}, "Mg": {"coordination": 4.0, "bond_A": 2.034, "bader_charge_e": 1.69, "born_charge_11_33_e": [1.86, 1.99], "shift_against_N_pm_per_MV_per_cm": 0.27, "shift_against_N_pm_per_percent_of_strain": 1.67}, "V": {"coordination": 3.9, "bond_A": 1.816, "bader_charge_e": 2.01, "born_charge_11_33_e": [2.99, 3.55], "shift_against_N_pm_per_MV_per_cm": 0.2, "shift_against_N_pm_per_percent_of_strain": 1.27}, "N": {"coordination": 3.9, "bond_A": 1.893, "bader_charge_e": -2.41, "born_charge_11_33_e": [-2.53, -2.7]}}, "largest_shear_stress_that_the_held_shape_leaves_GPa": 0.2, "effective_polar_frequency_11_33_per_cm": [649, 590], "ions'_part_of_the_permittivity_33": {"linear": 5.34, "between fields of ±1 MV/cm": 5.34}, "with_the_ions_clamped": {"e33_C_per_m2": -0.48, "C33_GPa": 445}, "ions'_part_of_e33_C_per_m2": {"linear": 2.04, "between strains of ±0.5%": 2.04}}}}, "changes": {"from": "AlN, stress-free", "the wurtzite phase's static permittivity along c": {"r²SCAN+rVV10": 0.94, "r²SCAN": 0.95, "PBEsol": 1.1, "LDA": 1.07, "HSE06": 0.89, "methods_agree_on_the_sign": "yes"}, "the wurtzite phase's e33, in C/m²": {"r²SCAN+rVV10": 0.05, "r²SCAN": 0.05, "PBEsol": 0.05, "LDA": 0.07, "HSE06": 0.02, "methods_agree_on_the_sign": "yes"}, "the wurtzite phase's d33 with its plane clamped, in pm/V": {"r²SCAN+rVV10": 0.69, "r²SCAN": 0.65, "PBEsol": 0.82, "LDA": 0.87, "HSE06": 0.58, "methods_agree_on_the_sign": "yes"}, "the wurtzite phase's thickness coupling kt², in %": {"r²SCAN+rVV10": 0.6, "r²SCAN": 0.6, "PBEsol": 0.7, "LDA": 0.9, "HSE06": 0.3, "methods_agree_on_the_sign": "yes"}, "the wurtzite phase's C33, in GPa": {"r²SCAN+rVV10": -46, "r²SCAN": -46, "PBEsol": -44, "LDA": -48, "HSE06": -44, "methods_agree_on_the_sign": "yes"}}, "r²SCAN+rVV10_structure_of_the_wurtzite_phase": {"cell_A": [[9.386, 0.0, 0.0], [0.0, 10.839, 0.0], [0.0, 0.0, 9.977]], "fractional_positions": {"Al": "0.9996 0.0015 0.0009; 0.1664 0.2489 0.0003; 0.9993 0.1654 0.2503; 0.1633 0.4153 0.2518; 0.9999 0.9999 0.4997; 0.1663 0.2509 0.4976; 0.0005 0.1670 0.7493; 0.1604 0.4143 0.7531; 0.0009 0.4999 0.0007; 0.1616 0.7530 0.0011; 0.0057 0.6633 0.2517; 0.1661 0.9173 0.2523; 0.9981 0.4965 0.5016; 0.1654 0.7519 0.4946; 0.9965 0.6638 0.7500; 0.1668 0.9218 0.7535; 0.3330 0.0014 0.9999; 0.5010 0.2500 0.0012; 0.3329 0.1689 0.2510; 0.4967 0.4132 0.2535; 0.5010 0.2479 0.4988; 0.3346 0.1655 0.7504; 0.3332 0.4950 0.0043; 0.5035 0.7522 0.9966; 0.3291 0.6655 0.2524; 0.5012 0.9213 0.2533; 0.4967 0.7537 0.4952; 0.4990 0.9218 0.7522; 0.6674 0.0014 0.0003; 0.8330 0.2476 0.9999; 0.6683 0.1654 0.2507; 0.6684 0.9996 0.5007; 0.8337 0.2490 0.5007; 0.6653 0.1653 0.7488; 0.8332 0.4159 0.7480; 0.6660 0.5004 0.9943; 0.8339 0.7511 0.9960; 0.8333 0.9216 0.2523; 0.6709 0.4930 0.5029; 0.8383 0.7526 0.4991; 0.6716 0.6659 0.7493; 0.8343 0.9181 0.7505", "Mg": "0.3327 0.0022 0.4988; 0.5030 0.4142 0.7491; 0.3325 0.4993 0.4923; 0.8384 0.4133 0.2505", "V": "0.3311 0.6691 0.7499; 0.6660 0.6680 0.2484", "N": "0.0001 0.9976 0.1901; 0.1652 0.2492 0.1891; 0.9993 0.1644 0.4417; 0.1539 0.4127 0.4384; 0.0001 0.9994 0.6919; 0.1675 0.2509 0.6915; 0.0008 0.1661 0.9392; 0.1670 0.4162 0.9415; 0.0106 0.5066 0.1853; 0.1676 0.7509 0.1890; 0.9993 0.6649 0.4422; 0.1543 0.9119 0.4384; 0.0007 0.5003 0.6941; 0.1678 0.7493 0.6942; 0.9990 0.6680 0.9396; 0.1651 0.9166 0.9433; 0.3339 0.9992 0.1921; 0.5023 0.2490 0.1911; 0.3326 0.1787 0.4358; 0.5130 0.4124 0.4394; 0.3322 0.9981 0.7046; 0.4997 0.2385 0.6870; 0.3337 0.1676 0.9431; 0.5002 0.4177 0.9543; 0.3329 0.5005 0.1950; 0.5024 0.7483 0.1901; 0.3330 0.6789 0.4376; 0.5130 0.9123 0.4384; 0.3199 0.5170 0.7043; 0.4982 0.7478 0.6916; 0.3328 0.6677 0.9376; 0.5010 0.9158 0.9431; 0.6665 0.9978 0.1897; 0.8332 0.2377 0.1861; 0.6692 0.1636 0.4409; 0.8344 0.4148 0.4528; 0.6680 0.9967 0.6923; 0.8333 0.2482 0.6932; 0.6658 0.1656 0.9395; 0.8329 0.4170 0.9427; 0.6569 0.5155 0.1901; 0.8303 0.7479 0.1922; 0.6676 0.6657 0.4321; 0.8337 0.9160 0.4410; 0.6770 0.5077 0.6892; 0.8343 0.7519 0.6894; 0.6674 0.6687 0.9398; 0.8336 0.9163 0.9419"}}, "run_times": ["one phase's search with PET-MAD, and its r²SCAN+rVV10 relaxations in our DFT code, 2 runs (96 atoms): 138 to 202 s each on 8 vCPUs (AMD EPYC, Intel Xeon).", "r²SCAN+rVV10 relaxations and responses to fields and strains, for 1 phase, in our DFT code (96 atoms): 670 s on 16 vCPUs (AMD EPYC).", "the phases relaxed again in r²SCAN, in our DFT code, with steps from PET-MAD (96 atoms): 51 s on 8 vCPUs (Intel Xeon).", "r²SCAN relaxations and responses to fields and strains, for 1 phase, in our DFT code (96 atoms): 869 s on 16 vCPUs (Intel Xeon).", "the phases relaxed again in PBEsol, in our DFT code, with steps from PET-MAD (96 atoms): 30 s on 8 vCPUs (AMD EPYC).", "PBEsol relaxations and responses to fields and strains, for 1 phase, in our DFT code (96 atoms): 724 s on 16 vCPUs (Intel Xeon).", "the phases relaxed again in LDA, in our DFT code, with steps from PET-MAD (96 atoms): 29 s on 8 vCPUs (AMD EPYC).", "LDA relaxations and responses to fields and strains, for 1 phase, in our DFT code (96 atoms): 349 s on 16 vCPUs (Intel Xeon).", "HSE06 relaxations and responses to fields and strains, for 1 phase, in our DFT code (96 atoms): 9,122 s on 16 vCPUs (Intel Xeon)."]}